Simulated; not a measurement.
{"formula": "Rb2Cl13", "space_group": "P-1", "property": "magnetic ground state among collinear orders", "method": {"name": "r²SCAN+rVV10", "program": "dft", "known_error": "On oxides and halides that come out as metals without a U in our tests, it told rightly whether a magnet has a net moment or is an antiferromagnet in 25 of 44, and gave moments to 32 of 38 that have no magnetic order. Its competing phases and elements may have used any of our builds. Put on one zero, their energies agreed within 0.13 meV per atom in nine of ten, but about one magnetic run in fifty ended in another state."}, "notes": ["DFT overbinds the Cl₃⁻ ion. In our test of the free ion, Cl⁻ and Cl₂ bind by 1.07 eV in CCSD(T), but by 1.50 in r²SCAN and 1.29 in HSE06. So a crystal that holds it can seem more stable than it is, by about that difference for each ion. In our tests on three salts of Br₃⁻ and I₃⁻, which are measured from the solid halogens, r²SCAN and HSE06 differed by under 0.1 eV, against 0.6 to 0.7 for those of F₃⁻."], "caution": "Some of these results are doubtful; see the notes after them.", "values": {"magnetic_order": "none", "kind_of_order_is_decided_in_this_method": true, "net_moment_μB_per_formula_unit": 0.0}, "structure": {"cell": {"a": 6.944, "b": 7.221, "c": 9.905, "alpha": 101.01, "beta": 97.65, "gamma": 108.07}, "sites": [["Rb", "2i", 0.306, 0.0573, 0.7562], ["Cl", "1a", 0, 0, 0], ["Cl", "2i", 0.0179, 0.2675, 0.5282], ["Cl", "2i", 0.1371, 0.8404, 0.146], ["Cl", "2i", 0.3306, 0.7401, 0.4653], ["Cl", "2i", 0.3222, 0.6929, 0.9513], ["Cl", "2i", 0.3316, 0.2523, 0.4841], ["Cl", "2i", 0.4765, 0.5951, 0.8032]], "relaxed_in": "r²SCAN+rVV10", "starting_structure": "a calculated one from the Alexandria database"}, "ground_state": {"method": "r²SCAN+rVV10", "program": "dft", "energy_above_hull_meV_per_atom": 90}, "notes_on_the_results": {"notes": ["The crystal's relaxation moved far from the starting structure.", "Started from a learned potential's guess instead, DFT relaxes the crystal into another form, with space group P-1 and 30.12 Å³ per atom, which is 4 meV per atom lower.", "No moments survive from a start with parallel spins.", "In our runs, under 1% of the halogen-rich crystals that began from a measured structure were metals without moments. So the real crystal may distort, split its valences or take moments, and have a gap, though HSE06 seldom opened one in such a metal's own structure."]}}